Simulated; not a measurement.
{"formula": "AgTiF6", "space_group": "P-1", "property": "Raman spectrum", "method": {"name": "harmonic modes at Γ, from force constants by displacements in r²SCAN, and Raman tensors by perturbation theory in PBEsol, with Placzek's formula for a powder's areas at 532 nm and 300 K, off resonance", "program": "The DFT code, with our own scripts for the modes, their symmetries and their areas", "known_error": "In our tests on 11 magnets with a gap, ten of them with a U, half of 62 measured Raman lines were met within 1.2%, and nine in ten within 3.8%."}, "notes": ["Strongest means of largest area. Widths aren't calculated, and a narrow line may stand taller.", "At third order the DFT code takes a magnet only in a GGA without a U, whose gap is usually far too narrow, and the response may then be several times too large. So the lines' areas, the permittivity and any longitudinal frequency are unsettled, and nothing that rests on them counts as a value.", "Only a few kinds of bond are examined in naming a mode's motion, so it may also stretch others.", "Scattering by magnons is left out.", "The remaining notes are on the crystal's structure and ground state.", "r²SCAN can choose the wrong magnetic order, or give one to a crystal that really has none."], "caution": "Some of these results are doubtful; see the notes after them.", "structure": {"cell": {"a": 5.07, "b": 5.2, "c": 5.788, "alpha": 93.59, "beta": 116.8, "gamma": 119.23}, "sites": [["Ag", "1a", 0, 0, 0], ["Ti", "1g", 0, 0.5, 0.5], ["F", "2i", 0.1271, 0.3988, 0.2635], ["F", "2i", 0.1506, 0.2946, 0.7118], ["F", "2i", 0.474, 0.8818, 0.7291]], "relaxed_in": "r²SCAN", "starting_structure": "a measured one from the Crystallography Open Database"}, "values": {"lines_allowed_by_symmetry": 9, "strongest_line_cm-1": null, "strongest_line_percent_of_area": null, "strongest_line_efficiency_1e-9_per_cm_per_sr": null, "total_efficiency_1e-9_per_cm_per_sr": null, "lines": [{"frequency_cm-1": 92, "symmetry": "Ag", "area_percent_of_strongest": null, "kinetic_energy_and_motion": "F 100%; turns TiF₆ groups"}, {"frequency_cm-1": 118, "symmetry": "Ag", "area_percent_of_strongest": null, "kinetic_energy_and_motion": "F 100%; turns TiF₆ groups"}, {"frequency_cm-1": 187, "symmetry": "Ag", "area_percent_of_strongest": null, "kinetic_energy_and_motion": "F 100%; turns TiF₆ groups"}, {"frequency_cm-1": 269, "symmetry": "Ag", "area_percent_of_strongest": null, "kinetic_energy_and_motion": "F 100%; bends TiF₆ groups"}, {"frequency_cm-1": 281, "symmetry": "Ag", "area_percent_of_strongest": null, "kinetic_energy_and_motion": "F 100%; bends TiF₆ groups"}, {"frequency_cm-1": 296, "symmetry": "Ag", "area_percent_of_strongest": null, "kinetic_energy_and_motion": "F 100%; bends TiF₆ groups"}, {"frequency_cm-1": 379, "symmetry": "Ag", "area_percent_of_strongest": null, "kinetic_energy_and_motion": "F 100%; stretches Ti–F antisymmetrically"}, {"frequency_cm-1": 499, "symmetry": "Ag", "area_percent_of_strongest": null, "kinetic_energy_and_motion": "F 100%; stretches Ti–F antisymmetrically"}, {"frequency_cm-1": 629, "symmetry": "Ag", "area_percent_of_strongest": null, "kinetic_energy_and_motion": "F 100%; stretches Ti–F symmetrically"}], "optical_modes_by_where_symmetry_allows_them": {"Raman": "9Ag", "infrared": "12Au"}, "mean_electronic_permittivity_in_PBEsol": null}, "ground_state": {"method": "r²SCAN", "program": "dft", "energy_above_hull_meV_per_atom": 0, "magnetic_order": "antiferromagnetic"}, "notes_on_the_results": {"notes": ["By the unsettled areas, the line of largest area, at 499 cm⁻¹ and of symmetry Ag, has an efficiency of 7289 × 10⁻⁹ per cm and steradian, and 36% of the area of all the lines. Together, they have 20465 × 10⁻⁹ per cm and steradian.", "In the vibration at 499 cm⁻¹, with the largest move of an atom taken as 0.1 Å, the first-order changes of length include −0.07 to +0.10 Å for Ti–F (1.83 to 1.90 Å long, and changing most at 1.83) and −0.07 to +0.06 Å for Ag–F (2.11 to 2.46 Å long, and changing most at 2.46).", "For the three strongest lines by the unsettled areas, the sites with at least 15% of the kinetic energy are: F2 (52%), F3 (24%) and F1 (24%) in the Ag line at 499 cm⁻¹; F2 (48%), F3 (32%) and F1 (20%) in the Ag line at 118 cm⁻¹; F1 (47%), F3 (30%) and F2 (23%) in the Ag line at 92 cm⁻¹. An element's sites are numbered in the structure's order.", "With a least direct gap of only 0.60 eV in PBEsol, the Raman strengths are rough, and in our test a gap of 1.2 eV gave ZnO the wrong strongest line. They grow fast as a gap narrows, so any error in the gap shows in them, and a laser of 2.33 eV that is near the real gap, or above it, gives other strengths, by resonance.", "A separate calculation of its harmonic spectrum, by frozen waves, found no imaginary mode at its own wavevectors.", "The remaining notes are on the crystal's structure and ground state.", "Without a U, the gap in r²SCAN of a compound with moments on an open d shell can be several times too narrow."]}, "run_times": {"this_property": ["r²SCAN finite-difference Γ-point phonons with their ground state (16 atoms, 108 k-points, spin-polarised): 23 min on 16 vCPUs (AMD EPYC).", "PBEsol single point (16 atoms, 48 k-points, spin-polarised): 17 s on 4 vCPUs (AMD EPYC).", "PBEsol single point (16 atoms, 196 k-points, spin-polarised): 15 s on 16 vCPUs (AMD EPYC).", "PBEsol DFPT Raman tensors and χ⁽²⁾ with their ground state (16 atoms, 60 k-points, 384-point k-mesh for the field's response in a reduced basis, spin-polarised): 95 min on 16 vCPUs (AMD EPYC).", "PBEsol single point with band energies, 3 runs (16 atoms, 196 k-points, spin-polarised): from 17 s (bands at 54 k-points) to 30 s (bands at 306 k-points) on 16 vCPUs (AMD EPYC), summing to 65 s.", "Together these used 32 vCPU-hours."]}}